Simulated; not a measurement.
{"formula": "BaNdGaO4", "space_group": "P2_12_12_1", "property": "point defect", "of": {"defect": "Ga on Nd's site"}, "method": {"name": "r²SCAN supercell at one k-point, searched from several starting structures in PBEsol, relaxed in VASP, given its energies by single points in our DFT code, corrected for its size, and set against HSE06's band edges", "program": "VASP 6.6.1 for the supercells' structures, with our DFT code for their energies, our DFT code for the band edges and the permittivity, and pydefect 0.10.1 for the correction", "known_error": "This sort of defect wasn't checked systematically, but donors' levels deeper than 0.1 eV were 0.4 eV from measured ones on average, and anion vacancies' 0.6 eV, and localised holes were up to 0.8 eV too deep; formation energies were 0.5 eV off for Schottky and Frenkel pairs, nearly all in halides, and a like calculation of neutral oxygen vacancies was 0.8 eV off. All those tests but the oxygen vacancies' had VASP's energies for the supercells, and not our DFT code's. The cells weren't relaxed again in our DFT code, which would usually change the energies only slightly. A capture's relaxation and emission peak are more sensitive to that."}, "notes": ["Charges from +4 to −2 were calculated, in a supercell of 112 atoms whose images lie 12.2 Å apart. There, at one mean-value k-point, away from Γ, VASP relaxed 24 defect structures with PBEsol, and then, with r²SCAN, the best at each charge that the defect held. A relaxation stops, often at its first step in the second functional, once it is predicted to gain under 4 meV more in the first or 8 meV in the second, and that gain is counted. One that runs out of steps may have up to 50 meV left. The size correction (after Kumagai and Oba) uses a static permittivity of 17.2 to 19.2 by axis.", "Aligned by the mean electrostatic potential, HSE06's valence-band top lies 0.76 eV below r²SCAN's, and its conduction-band bottom 0.23 eV above r²SCAN's, whose gap is 4.49 eV with the supercell's settings. The 4f electrons of Nd are held in the core, so any band edge, level or trapping that they would bring is left out. Unless it is said below, a deep level stays put while those edges move, so its depth changes by that edge's shift.", "The remaining notes are on the crystal's structure and ground state.", "Nd is calculated as trivalent, with its 4f electrons held in the core, so their moment and levels are left out. Its PAW file is pslibrary's, regenerated with an added f projector that was set by agreement with VASP.", "The gap in r²SCAN is usually too narrow, but the 4f levels that are left out, above all Pr's and Tb's, can really lie inside a wide gap, and make the real one narrower still."], "caution": "Some of these results are doubtful; see the notes after them.", "structure": {"cell": {"a": 5.861, "b": 7.113, "c": 9.942}, "sites": [["Ba", "4a", 0.0058, 0.0797, 0.4211], ["Nd", "4a", 0.0136, 0.2476, 0.7996], ["Ga", "4a", 0.0134, 0.5347, 0.4172], ["O", "4a", 0.0009, 0.9017, 0.9227], ["O", "4a", 0.1648, 0.7504, 0.4707], ["O", "4a", 0.2436, 0.4469, 0.3036], ["O", "4a", 0.2445, 0.9859, 0.183]], "relaxed_in": "r²SCAN", "starting_structure": "a measured one from the Crystallography Open Database"}, "values": {"host_band_gap_eV": 5.47, "stable_charges": null, "transition_levels": [{"charges": "+3/+2", "above_valence_band_eV": null, "below_conduction_band_eV": null}, {"charges": "+2/+1", "above_valence_band_eV": null, "below_conduction_band_eV": null}, {"charges": "+1/0", "above_valence_band_eV": 0.91, "below_conduction_band_eV": 4.57, "kind": "hole localised at the defect"}, {"charges": "0/-1", "above_valence_band_eV": 3.66, "below_conduction_band_eV": 1.81}, {"charges": "-1/-2", "above_valence_band_eV": 3.66, "below_conduction_band_eV": 1.81}], "formation_energy_with_fermi_level_at_valence_band_top_eV": {"+3": null, "+2": null, "+1": 1.7, "0": 2.61, "-1": 6.28, "-2": 9.94}, "formation_energy_with_fermi_level_in_mid_gap_eV": 2.61, "growth_for_these_energies": {"favours_the_defect": "most", "chemical_potentials_from_elements_at_0_K_eV": {"Ga": -0.04, "Nd": -3.6}, "in_equilibrium_with": ["solid Ba₃Ga₄O₉ from the Materials Project", "solid Nd₃GaO₆ from the Materials Project"]}, "opposite_growth": {"chemical_potentials_from_elements_at_0_K_eV": {"Ga": -0.19, "Nd": -3.2}, "in_equilibrium_with": ["solid Ba₆Nd₂Ga₄O₁₅ from the Materials Project", "solid Nd₂O₃ from the Materials Project"], "adds_to_formation_energy_eV": 0.55}, "unpaired_electrons_outside_4f_shells": {"+3": null, "+2": 0, "+1": 1, "0": 0, "-1": 1, "-2": 0}, "capture_of_a_carrier": {"charge_before": -1, "captures": "hole", "zero_phonon_line_eV": 3.66, "relaxation_energy_eV": 1.45, "mean_phonon_energy_meV": 43, "huang_rhys_factor": null, "classical_barrier_to_nonradiative_capture_eV": 0.84, "emission_peak_if_radiative_eV": 2.21, "emission_width_at_300_K_eV": 0.71}}, "ground_state": {"method": "r²SCAN", "program": "our DFT code", "energy_above_hull_meV_per_atom": 0, "magnetic_order_without_4f_moments": "none"}, "notes_on_the_results": {"notes": ["The formation energies and levels are from single points in our DFT code with r²SCAN, at the same k-point, on the structures that VASP relaxed: the perfect cell's and the defect's at charges of +4, +3, +2, +1, 0, −1 and −2, and also as the trapped hole distorts it. The elements' energies are our DFT code's too, as the chemical potentials are. The structures, the spins, the orbitals that decide which states count and the relaxation that follows a capture are VASP's. So are r²SCAN's own gap and band edges above, and the energy by which the perfect crystal traps a carrier, which therefore compares only roughly with the energies here. Our DFT code holds the 4f electrons of Nd in the core too, with an f projector that was set by agreement with VASP.", "At the level (+1/0) the hole is localised on a single O (one with 3 Ba, 1 Ga and 1 Nd neighbours). Its energy is taken from the orbital that it empties, in the distorted cell with that orbital filled, since r²SCAN would spread it out, and moves with the valence-band top from r²SCAN to HSE06.", "At a charge of 0, it has 5 O at 1.94 to 2.06 Å, where Nd had 8 O at 2.34 to 2.75 Å (of which 3 O are now 3.19 to 3.52 Å away), and lies 0.7 Å off the site. At a charge of −1, with one unpaired electron and 54% of the atoms' spin on one Ga, it has 3 O at 1.90 to 2.00 Å, where Nd had 8 O at 2.34 to 2.75 Å (of which 5 O are now 2.85 to 3.34 Å away), and lies 0.7 Å off the site. At a charge of −2, it has 3 O at 2.06 to 2.44 Å, where Nd had 8 O at 2.34 to 2.75 Å (of which 5 O are now 2.95 to 3.27 Å away), and lies 0.4 Å off the site. At a charge of +3, with one unpaired electron and 87% of the atoms' spin on three O, it has 5 O at 1.90 to 2.09 Å, where Nd had 8 O at 2.34 to 2.75 Å (of which 3 O are now 2.61 to 3.58 Å away), and lies 0.8 Å off the site, and one O atom has moved 1.9 Å off its site, and two O have formed a bond of 1.38 Å. At a charge of +1 the defect has the localised hole. 70% of its orbital is on one O, with 14% on another O nearby. The first O's bond to Ga, of 1.86 Å, lengthens by 0.06 Å, its bond to Nd, of 2.33 Å, lengthens by 0.18 Å, and its 3 bonds to Ba, of 2.59 to 2.89 Å, lengthen by between 0.03 and 0.11 Å.", "At a charge of −1 the defect can capture a hole from the valence-band top, which frees 3.66 eV. The atoms then move, and give 1.45 eV to phonons, so the emission peaks at 2.21 eV. Of that relaxation, 0.32 eV is the correction for the cell's size, mostly for the ions' polarisation beyond it. The motion and its forces are only those within the cell. By the forces that set off that motion, the phonons' mean energy is 43 meV, and so the Huang–Rhys factor is 34. That makes the band 0.59 eV wide at half its height in the cold, and 0.71 eV at 300 K. The two states' parabolas cross 0.84 eV up, which is the classical barrier to capture without light. Any error in HSE06's gap passes into these energies. Stiff modes rule the phonons' mean energy, and far softer ones may rule the atoms' motion, so that Huang–Rhys factor can't be trusted. The hole is taken from its band's edge, though by this method it first traps itself in this crystal, by 0.59 eV, which would lower the zero-phonon line by as much. In our tests in GaN, this method's emission peaks were 0.15 to 0.9 eV too low.", "The closed shell at a charge of +2 came out unstable beside a stable open one, from whose structure it wasn't started. So a lower form or spin of it may have been missed, and its energy and levels aren't settled. By this method a hole also traps itself in the perfect crystal, by 0.59 eV, so no more than the rest of its depth binds it to the defect.", "These numbers aren't settled, and are only for information. With the Fermi level at the valence-band top, the formation energy came out at 1.40 eV at a charge of +2.", "O₂ is taken as no richer than at 1000 K and 1 bar, and all else is at 0 K. With the Fermi level less than 0.50 eV below the conduction-band bottom its energy is below zero, so it would form until it had pushed the Fermi level back.", "The charge −1 is stable by only 0.01 eV, which is within this method's error, so it may not be stable at all. Its structure at a charge of +2 isn't described here, and may differ by bonds that are broken or made. An electron that might trap itself beside it wasn't sought. Only the nearest neighbours are listed, so longer bonds may be left out. HSE06 often makes so wide a gap too narrow, by a few tenths of an eV or, in the widest, by over 2 eV, so levels may lie further from one edge or both than is given, and one just inside the true gap may be missed. The edges' error also passes into the formation energies of charged states, and of those with a shallow or localised carrier.", "With two or more holes, this defect may have a lower structure than the search found, since the atoms around it can then bond or move in more ways than were tried. So the values that this is likeliest to change aren't given, and the others are for the structures that were found."]}, "run_times": {"this_property": ["Our DFT code, r²SCAN single point (28 atoms, 24 k-points): 18 s on 4 vCPUs (AMD EPYC).", "Our DFT code, HSE06 single point with band energies (28 atoms, 18 k-points, bands at 2 k-points): 4.8 min on 16 vCPUs (Intel Xeon).", "Our DFT code, r²SCAN single point with band energies (28 atoms, 60 k-points, bands at 4 k-points): 39 s on 4 vCPUs (AMD EPYC).", "Our DFT code, r²SCAN DFPT Γ-point phonons, permittivity and Born charges with their ground state (28 atoms, 24 k-points, 96-point k-mesh for the field's response in a reduced basis): 17 min on 16 vCPUs (AMD EPYC).", "pydefect, finite-size charge corrections, 37 runs: 2 to 7 s each on 4 vCPUs, summing to 1.9 min.", "Our DFT code, r²SCAN single point, 9 runs (112 atoms, 1 k-point): from 14 s to 1.7 min (spin-polarised, charged cell) on 16 vCPUs (Intel Xeon), summing to 4.6 min.", "Our DFT code, r²SCAN single point with band energies (28 atoms, 60 k-points, bands at 14 k-points): 55 s on 16 vCPUs (Intel Xeon).", "Its runs, timed or not, include those on the perfect crystal, and any on an element, but not those behind its hull of competing phases."]}}